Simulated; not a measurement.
{"formula": "Mg2SiO4", "space_group": "Fd-3m", "property": "point defect", "of": {"defect": "Al on Si's site"}, "method": {"name": "r²SCAN supercell at one k-point, searched from several starting structures in PBEsol, corrected for its size, and set against HSE06's band edges", "program": "VASP 6.6.1, with our DFT code for the band edges and the permittivity, and pydefect 0.10.1 for the correction", "known_error": "Twenty-four acceptors' levels were 0.26 eV from measured ones on average, and mostly too deep, and localised holes were up to 0.8 eV too deep; formation energies were 0.5 eV off for Schottky and Frenkel pairs, nearly all in halides, and a like calculation of neutral oxygen vacancies was 0.8 eV off."}, "notes": ["The remaining notes are on the crystal's structure and ground state.", "A real form can lie above another if it is made at high pressure or temperature. DFT can also misrank two forms, as r²SCAN puts rutile above anatase, and hcp Co above bcc.", "The gap in r²SCAN is typically 20 to 30% too narrow, by our tests."], "caution": "Some of these results are doubtful; see the notes after them.", "structure": {"origin_choice": 2, "cell": {"a": 8.061}, "sites": [["Mg", "16c", 0, 0, 0], ["Si", "8b", 0.375, 0.375, 0.375], ["O", "32e", 0.2558, 0.2558, 0.2558]], "relaxed_in": "r²SCAN", "starting_structure": "a calculated one from the Materials Project"}, "values": {"host_band_gap_eV": 6.98, "stable_charges": [0, -1], "further_charges_may_be_stable": true, "transition_levels": [{"charges": "0/-1", "above_valence_band_eV": 2.0, "below_conduction_band_eV": 4.98, "kind": "hole localised at the defect"}], "formation_energy_with_fermi_level_at_valence_band_top_eV": {"0": 1.53, "-1": 3.53}, "formation_energy_with_fermi_level_in_mid_gap_eV": 0.04, "growth_for_these_energies": {"favours_the_defect": "most", "chemical_potentials_from_elements_at_0_K_eV": {"Al": -6.55, "Si": -6.89}, "in_equilibrium_with": ["the phases into which the crystal would decompose, in its place", "solid Mg₁₄Si₅O₂₄", "solid MgSiO₃ from the Materials Project", "solid MgAl₂O₄ from the Materials Project", "solid Mg₃₂Si₁₆O₆₃(O₂)"]}, "unpaired_electrons": {"0": 1, "-1": 0}, "capture_of_a_carrier": {"charge_before": 0, "captures": "electron", "zero_phonon_line_eV": 4.98, "relaxation_energy_eV": 1.37, "mean_phonon_energy_meV": 69, "huang_rhys_factor": 20.0, "classical_barrier_to_nonradiative_capture_eV": 2.36, "emission_peak_if_radiative_eV": 3.61, "emission_width_at_300_K_eV": 0.78}}, "ground_state": {"method": "r²SCAN", "program": "our DFT code", "energy_above_hull_meV_per_atom": 55, "magnetic_order": "none"}, "notes_on_the_results": {"notes": ["Charges from +3 to −1 were calculated, in a supercell of 84 atoms whose images lie 9.9 Å apart. There, at one mean-value k-point, away from Γ, VASP relaxed 17 defect structures with PBEsol, and then, with r²SCAN, the best at each charge that the defect held. A relaxation stops, often at its first step in the second functional, once it is predicted to gain under 4 meV more in the first or 8 meV in the second, and that gain is counted. One that runs out of steps may have up to 50 meV left. The size correction (after Kumagai and Oba) uses a static permittivity of 7.5.", "Aligned by the mean electrostatic potential, HSE06's valence-band top lies 0.89 eV below r²SCAN's, and its conduction-band bottom 0.13 eV above r²SCAN's, whose gap is 5.95 eV with the supercell's settings. Unless it is said below, a deep level stays put while those edges move, so its depth changes by that edge's shift.", "At the level (0/−1) the hole is localised on a single O (one with 1 Al and 3 Mg neighbours). Its energy is taken from the orbital that it empties, in the distorted cell with that orbital filled, since r²SCAN would spread it out, and moves with the valence-band top from r²SCAN to HSE06. It isn't known whether the defect can turn positive, since no starting structure put a second hole into the first one's distortion.", "At a charge of −1, it has 4 O at 1.79 Å, where Si had 4 O at 1.66 Å. At a charge of 0 the defect has the localised hole. 78% of its orbital is on one O. The O's bond to Al, of 1.79 Å, lengthens by 0.11 Å, and its 3 bonds to Mg, of 1.98 Å, lengthen by between 0.10 and 0.17 Å.", "These energies put the crystal 27 meV per atom above its competing phases of other formulas, which is within the functional's error, so it is taken as level with them, which narrows the chemical potentials' range or fixes them.", "At a charge of 0 the defect can capture an electron from the conduction-band bottom, which frees 4.98 eV. The atoms then move, by 1.6 amu^½ Å in mass-weighted distance, and give 1.37 eV to phonons, so the emission peaks at 3.61 eV. Of that relaxation, 0.45 eV is the correction for the cell's size, mostly for the ions' polarisation beyond it. The motion and its forces are only those within the cell. By the forces that set off that motion, the phonons' mean energy is 69 meV, and so the Huang–Rhys factor is 20. That makes the band 0.72 eV wide at half its height in the cold, and 0.78 eV at 300 K. The two states' parabolas cross 2.4 eV up, which is the classical barrier to capture without light. Any error in HSE06's gap passes into these energies. Stiff modes rule the phonons' mean energy, so the Huang–Rhys factor is a lower bound. In our tests in GaN, this method's emission peaks were 0.15 to 0.9 eV too low.", "By this method a hole also traps itself in the perfect crystal, by 0.84 eV, so no more than the rest of its depth binds it to the defect.", "O₂ is taken as no richer than at 1000 K and 1 bar, and all else is at 0 K. With the Fermi level less than 3.45 eV below the conduction-band bottom its energy is below zero, so it would form until it had pushed the Fermi level back.", "Only the nearest neighbours are listed, so longer bonds may be left out. HSE06 often makes so wide a gap too narrow, by a few tenths of an eV or, in the widest, by over 2 eV, so levels may lie further from one edge or both than is given, and one just inside the true gap may be missed. The edges' error also passes into the formation energies of charged states, and of those with a shallow or localised carrier.", "The remaining notes are on the crystal's structure and ground state.", "The crystal lies 55 meV per atom above another structure of this formula, a measured one (COD 9014297) in space group Pnma."]}, "run_times": {"this_property": ["Our DFT code, r²SCAN single point (14 atoms, 4×4×4 k-mesh): 2 s on 4 vCPUs (AMD EPYC 9R45).", "Our DFT code, HSE06 single point with band energies (14 atoms, 4×4×4 k-mesh, bands at 1 k-point): 18 s on 16 vCPUs (AMD EPYC).", "Our DFT code, r²SCAN single point with band energies (14 atoms, 5×5×5 k-mesh, bands at 4 k-points): 6 s on 4 vCPUs (AMD EPYC).", "Our DFT code, r²SCAN DFPT Γ-point phonons, permittivity and Born charges with their ground state (14 atoms, 4×4×4 k-mesh, further k-points of its own for the field's response): 22 s on 4 vCPUs (AMD EPYC 9R45).", "pydefect, finite-size charge corrections, 24 runs: 2 to 4 s each on 4 vCPUs (AMD EPYC), summing to 65 s.", "Its runs, timed or not, include those on the perfect crystal, and any on an element, but not those behind its hull of competing phases."]}}